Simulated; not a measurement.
{"formula": "Sr2NbWN5", "space_group": "Cmc2_1", "property": "lattice thermal conductivity", "of": {"temperature_K": 300}, "method": {"name": "the phonons' Boltzmann equation with three-phonon, four-phonon and isotope scattering, and wave-like tunnelling between branches, on forces from r²SCAN", "program": "The DFT code, phono3py 4.13 and FourPhonon 1.3, with our own scripts for the force constants", "known_error": "In our test of r²SCAN near 300 K on 44 crystals that are bonded in three dimensions, it lay typically 13% above single crystals' measured values and 50% above polycrystals', and one in ten was off by a factor of 2."}, "notes": ["The crystal is taken as perfectly ordered, and any mixing of its elements on one kind of site, as in a solid solution, would usually lower the conductivity, and greatly if their masses differ widely.", "The conductivity is a mean over directions, for the perfect lattice as it is at 0 K, whether or not that survives to this temperature.", "The force constants were fitted to the forces in 78 randomly displaced supercells, with Born charges found by perturbation theory with r²SCAN.", "The strongest bonds set the cubic forces' share, which says little of a loosely held atom.", "The carriers' medians are weighted by the heat that each mode carries, and that of the free path needn't be the product of the other two. These medians follow whichever modes still carry the heat, so more scattering can raise them.", "The carriers' speed along a direction is only its part that way, and the figures that name no direction are of the mean.", "Branches are counted from the lowest at each wavevector.", "The phonons' mesh has 390 wavevectors, and a listed mode's share of the heat is that of all its equivalent wavevectors together. The modes nearest Γ also stand for the longer waves that the mesh misses, so their shares, and those of the lowest frequencies, depend on the mesh.", "Tunnelling between branches is in the conductivity, and is left out of the shares of the heat and of the medians.", "An element's sites are numbered in the order in which the structure lists them.", "Wavevectors q are in the reciprocal axes of the conventional cell.", "The values leave out spin–orbit coupling.", "The remaining notes are on the crystal's structure and ground state.", "The gap in r²SCAN is typically 20 to 30% too narrow, by our tests."], "values": {"conductivity_W_per_m_K": 4.4, "conductivity_by_axis_W_per_m_K": {"a": 8.4, "b": 2.1, "c": 2.7}, "isotopically_pure_conductivity_W_per_m_K": 4.4, "conductivity_in_100_nm_grains_W_per_m_K": 3.4, "conductivity_by_axis_within_one_100_nm_grain_W_per_m_K": {"a": 6.8, "b": 1.5, "c": 1.8}, "frequency_below_which_heat_is_carried_in_100_nm_grains_cm-1": {"50%": 81, "90%": 190}, "percent_of_heat_by_the_lowest_three_branches_in_100_nm_grains": 42, "lattice_thermal_diffusivity_mm2_per_s": 2.1, "isochoric_heat_capacity_MJ_per_m3_K": 2.11, "heat_carriers": {"median_free_path_nm": 20, "median_speed_km_per_s": 2.5, "median_lifetime_ps": 7.7, "percent_of_heat_capacity_that_carries_half_the_heat": 1.8}, "heat_carriers_along_the_best_direction": {"median_speed_km_per_s": 2.1, "median_lifetime_ps": 5.8, "percent_of_heat_capacity_that_carries_half_the_heat": 2.6}, "heat_carriers_along_the_worst_direction": {"median_speed_km_per_s": 2.1, "median_lifetime_ps": 12, "percent_of_heat_capacity_that_carries_half_the_heat": 0.25}, "frequency_below_which_heat_is_carried_cm-1": {"50%": 63, "90%": 170}, "percent_of_heat_by_frequency_cm-1": {"0 to 50": 36, "50 to 100": 33, "100 to 150": 16, "150 to 200": 7, "200 to 250": 1, "250 to 300": 1, "over 300": 5}, "percent_of_heat_by_branch": {"1": 19, "2": 17, "3": 17, "4": 7, "5": 6, "6": 3, "7 to 54": 32}, "modes_that_carry_the_most_heat": [{"branch": 3, "at": "q = (0, 0, 1/5)", "equivalent_wavevectors": 2, "frequency_cm-1": 24, "speed_km_per_s": 4.0, "lifetime_ps": 52, "percent_of_heat": 2.4}, {"branch": 3, "at": "q = (1/13, 0, 0)", "equivalent_wavevectors": 2, "frequency_cm-1": 46, "speed_km_per_s": 5.5, "lifetime_ps": 18, "percent_of_heat": 2.2}, {"branch": 3, "at": "q = (1/13, 0, 1/5)", "equivalent_wavevectors": 4, "frequency_cm-1": 52, "speed_km_per_s": 5.0, "lifetime_ps": 13, "percent_of_heat": 2.1}, {"branch": 3, "at": "q = (0, 1/3, 1/5)", "equivalent_wavevectors": 4, "frequency_cm-1": 45, "speed_km_per_s": 4.2, "lifetime_ps": 17, "percent_of_heat": 1.8}, {"branch": 2, "at": "q = (0, 0, 1/5)", "equivalent_wavevectors": 2, "frequency_cm-1": 18, "speed_km_per_s": 2.9, "lifetime_ps": 72, "percent_of_heat": 1.8}, {"branch": 1, "at": "q = (1/13, 0, 0)", "equivalent_wavevectors": 2, "frequency_cm-1": 22, "speed_km_per_s": 2.9, "lifetime_ps": 49, "percent_of_heat": 1.7}, {"branch": 1, "at": "q = (0, 0, 1/5)", "equivalent_wavevectors": 2, "frequency_cm-1": 16, "speed_km_per_s": 2.6, "lifetime_ps": 84, "percent_of_heat": 1.7}, {"branch": 2, "at": "q = (1/13, 0, 1/5)", "equivalent_wavevectors": 4, "frequency_cm-1": 31, "speed_km_per_s": 3.2, "lifetime_ps": 25, "percent_of_heat": 1.6}], "heat_capacity_weighted_anharmonic_linewidth_percent_of_frequency": 2.1, "cubic_forces_at_classical_thermal_displacements_percent_of_harmonic": 15, "four_phonon_percent_of_heat_carrying_phonons_scattering": 5, "tunnelling_percent_of_conductivity": 6}, "structure": {"cell": {"a": 3.335, "b": 14.776, "c": 11.016}, "sites": [["Sr", "4a", 0, 0.1086, 0], ["Sr", "4a", 0, 0.1392, 0.3519], ["Nb", "4a", 0, 0.219, 0.6348], ["W", "4a", 0, 0.4452, 0.234], ["N", "4a", 0, 0.0349, 0.6513], ["N", "4a", 0, 0.2889, 0.0277], ["N", "4a", 0, 0.3236, 0.2775], ["N", "4a", 0, 0.3397, 0.6684], ["N", "4a", 0, 0.4977, 0.8769]], "relaxed_in": "r²SCAN", "starting_structure": "a calculated one from the Alexandria database"}, "ground_state": {"method": "r²SCAN", "program": "dft", "energy_above_hull_meV_per_atom": 21, "magnetic_order": "none"}, "notes_on_the_results": {"notes": ["The conductivity would be 6% higher without four-phonon scattering, and 5% lower in the relaxation-time approximation.", "Our own correction for the longest sound waves, which phono3py's mesh samples poorly, gives 11% of the conductivity.", "The grains' walls are taken to scatter every phonon. The conductivity in grains includes 0.25 W/(m K) of tunnelling, which was calculated again with the walls' scattering added to the modes' widths. The values by axis within one grain include tunnelling.", "Tunnelling isn't calculated again for the mean values without four-phonon scattering and with one isotope of each element, but is held at 0.25 W/(m K).", "By the fitted force constants, the lowest optical mode at Γ is 60 cm⁻¹, moving the atoms mostly along a, with 35% of its kinetic energy on W, 28% on Sr (19% on Sr2), 26% on Nb and 11% on N; and the lowest mode of the waves that double the cell, at q = (0, 0, 1/2), is 39 cm⁻¹, moving the atoms mostly along a, with 35% of its kinetic energy on W, 33% on Sr (17% on Sr2 and 16% on Sr1), 20% on Nb and 12% on N. Under 40 cm⁻¹ the fit can be off by tens of cm⁻¹, and can hide a weak instability. A mode can be low because its atoms are heavy, so these shares needn't show which atom is held most loosely.", "A separate calculation of its harmonic spectrum, by frozen waves, found no imaginary mode at its own wavevectors."]}, "run_times": {"this_property": ["Drawing of randomly displaced supercells: 2 s on 4 vCPUs (AMD EPYC).", "r²SCAN single point, 80 runs: from 6 s (54 atoms, 2×2×2 k-mesh) to 39 s (90 atoms, 6 k-points) on 16 vCPUs, summing to 25 min.", "r²SCAN single point, 2 runs (54 atoms, 4 k-points): 20 to 29 s each on 4 vCPUs (Intel Xeon).", "r²SCAN DFPT permittivity and Born charges with their ground state (18 atoms, 81 k-points, further k-points of its own for the field's response): 41 s on 16 vCPUs (Intel Xeon).", "phono3py and FourPhonon, phonon Boltzmann transport with three-phonon scattering and randomly sampled four-phonon processes, after a fit of force constants to given forces (18 atoms, 390 three-phonon q-points): 4.1 min on 16 vCPUs (AMD EPYC).", "Together these used 7.9 vCPU-hours."]}}